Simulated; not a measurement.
{"formula": "Cs2Tl3InI6", "space_group": "C2/m", "property": "Bader charges", "method": {"name": "r²SCAN+rVV10, with Bader's analysis of the density", "program": "our DFT code", "known_error": "In our tests on over 100 crystals, our DFT code's and VASP's mean charges of an element differed by 0.01 e in the median, and by about 0.3 e at most, in perchlorates, where our DFT code's match a calculation with all the electrons."}, "notes": ["A Bader charge is not an oxidation state: in a salt it's usually smaller, and in an alloy it also counts how the atoms share the space.", "Our own script averages the atoms' charges, and gives any maximum of the density on a bond between two like atoms of a non-metal or metalloid to those atoms.", "The values leave out spin–orbit coupling.", "The remaining notes are on the crystal's structure and ground state.", "Without spin–orbit coupling, the gap in r²SCAN+rVV10 of a halide of Tl or Pb is typically about 10% too narrow.", "With spin–orbit coupling a gap in r²SCAN+rVV10 is usually too narrow, so it needn't be nearer the real one than the gap without."], "structure": {"cell": {"a": 22.113, "b": 5.053, "c": 10.228, "beta": 103.18}, "sites": [["Cs", "4i", 0.3361, 0, 0.1728], ["Tl", "2a", 0, 0, 0], ["Tl", "4i", 0.3299, 0, 0.6656], ["In", "2c", 0, 0, 0.5], ["I", "4i", 0.1608, 0, 0.0958], ["I", "4i", 0.1622, 0, 0.5592], ["I", "4i", 0.4909, 0, 0.7435]], "relaxed_in": "r²SCAN+rVV10", "starting_structure": "a calculated one from the Alexandria database"}, "values": {"mean_charges_e": {"Cs": 0.8, "Tl": 0.6, "In": 0.64, "I": -0.67}, "mean_basin_volumes_Å3": {"Cs": 40.5, "Tl": 34.9, "In": 35.3, "I": 54.9}}, "ground_state": {"method": "r²SCAN+rVV10", "program": "our DFT code", "energy_above_hull_meV_per_atom": 52, "magnetic_order": "none"}, "run_times": {"this_property": ["Our DFT code, r²SCAN+rVV10 single point with Bader charges (12 atoms, 80 k-points): 10 s on 16 vCPUs (AMD EPYC)."]}}